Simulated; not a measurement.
{"material": "amorphous Ge₂₇Si₂₀Te₅₃", "nominal_atomic_percent": {"Ge": 27.0, "Si": 20.0, "Te": 53.0}, "how_its_cells_were_made": "A learned potential (a NEP) cooled 6 melts of about 100 atoms (starting temperature 1200 K) at 0.7 K/ps, under 0.3 GPa, and another, PET-MAD, annealed them. VASP, in r²SCAN+rVV10 without spin, then relaxed each glass's atoms and volume at 0 K. The melts were cooled under a load, which was chosen to bring six trial glasses near their measured densities. So fast a quench leaves more disorder than a real glass has, and the composition may really crystallise or unmix.", "cell": "Number 6 of 6. One cell's values scatter about the glass's.", "atoms_in_the_cell": {"Ge": 27, "Si": 20, "Te": 53}, "structure": {"method": "A learned potential's quench, last relaxed in r²SCAN+rVV10 by our DFT code.", "cubic_cell_side_angstrom": 14.644, "positions_angstrom": {"Ge": [[6.35, 4.88, 7.76], [9.63, 10.39, 3.8], [4.33, 6.82, 11.81], [13.73, 10.38, 10.49], [14.37, 10.37, 5.25], [8.49, 2.0, 8.22], [6.2, 8.5, 2.25], [6.83, 4.74, 13.9], [7.37, 14.2, 10.94], [7.03, 6.07, 2.84], [9.53, 5.26, 11.1], [5.0, 3.44, 0.38], [11.81, 2.09, 3.91], [13.07, 0.89, 2.12], [11.94, 9.24, 6.93], [12.89, 8.47, 14.48], [0.89, 5.67, 6.11], [1.49, 4.29, 10.08], [14.44, 12.66, 8.2], [6.78, 13.27, 3.08], [8.07, 3.82, 4.15], [2.65, 3.15, 13.81], [0.43, 5.3, 2.24], [0.98, 0.44, 10.93], [8.44, 1.71, 13.25], [5.57, 6.87, 13.93], [13.29, 2.0, 7.86]], "Si": [[7.85, 3.72, 11.99], [5.07, 12.24, 6.47], [0.13, 12.12, 1.8], [6.41, 0.48, 13.9], [10.15, 3.79, 7.57], [10.87, 9.3, 12.13], [3.08, 13.3, 13.88], [0.87, 1.75, 7.03], [3.46, 7.94, 8.91], [12.22, 3.98, 8.66], [0.11, 11.34, 12.59], [9.18, 7.08, 5.33], [1.02, 13.76, 0.32], [6.76, 12.81, 14.04], [3.82, 6.57, 0.92], [7.42, 12.27, 6.87], [3.04, 9.95, 7.79], [9.69, 2.56, 0.51], [9.66, 9.28, 6.06], [9.95, 4.79, 5.42]], "Te": [[6.83, 2.54, 6.2], [1.65, 5.86, 14.5], [1.34, 3.24, 5.09], [2.05, 7.88, 11.03], [12.14, 2.17, 0.02], [0.65, 9.26, 7.52], [10.87, 10.14, 14.55], [12.78, 6.29, 1.15], [1.04, 1.22, 1.71], [9.84, 0.09, 11.87], [0.41, 10.03, 0.22], [9.33, 1.63, 2.91], [0.92, 14.1, 6.13], [11.1, 11.14, 10.48], [5.96, 1.34, 1.61], [12.64, 8.64, 4.32], [13.84, 13.63, 13.19], [8.93, 5.82, 8.59], [8.83, 13.18, 4.98], [6.8, 11.67, 11.81], [4.14, 0.64, 12.63], [12.46, 12.96, 2.4], [13.07, 8.01, 11.79], [1.54, 7.17, 3.96], [8.93, 7.63, 12.11], [13.46, 6.05, 7.91], [4.43, 4.79, 2.62], [3.83, 12.18, 8.72], [2.51, 1.96, 8.93], [3.16, 5.77, 7.58], [12.49, 11.92, 6.38], [8.78, 12.66, 0.79], [4.63, 14.0, 4.82], [11.45, 0.99, 6.25], [8.66, 13.83, 8.58], [6.77, 9.1, 14.38], [6.57, 2.78, 9.95], [3.5, 8.78, 1.99], [9.64, 7.66, 2.92], [9.32, 5.03, 0.2], [6.91, 10.57, 3.73], [4.69, 12.24, 0.85], [5.81, 7.69, 9.84], [4.35, 9.91, 5.69], [6.62, 6.77, 5.47], [11.88, 4.05, 11.16], [1.62, 11.49, 3.7], [13.18, 0.06, 9.59], [3.86, 4.22, 11.55], [0.24, 2.75, 12.1], [8.11, 10.07, 7.93], [2.6, 11.58, 12.1], [12.16, 4.63, 4.19]]}}, "density": {"method": "The volume that VASP's r²SCAN+rVV10 gave after the learned potential's quench.", "known_error": "It was about 4% under the measured density in 32 chalcogenide glasses and films.", "g_per_cm3": 4.91}, "thermal_conductivity": {"method": "Calculated by the harmonic theory of Allen and Feldman, in r²SCAN+rVV10 without spin, by our plane-wave PAW DFT code. That relaxed the cell's atoms again at its volume, to 0.003 eV/Å, and found its force constants by perturbation theory, at 300 eV and Γ. They were interpolated to 4×4×4 wavevectors. The long-ranged forces of the Born charges are left out in this cell, where the filled and empty levels at that k-point, which may be a defect's, lie within 0.5 eV, and the levels there are smeared by 0.05 eV. A mode's diffusivity sums its couplings to the others by the heat flux, and we gave that sum's delta function a Gaussian's standard deviation of 0.35 meV, which is four spacings of the lower half of the modes. The modes have Bose–Einstein statistics, and the structure is frozen at every temperature. Anharmonicity, the long free paths of sound waves, any electrons' heat and a film's interfaces are left out.", "known_error": "It usually reads low, and it failed its check on changes. For about 35 chalcogenide glasses and films at room temperature, it gave a median of about 0.75 of the measured value, and 0.6 to 1.15 for eight in ten. Most bulk selenides read about 0.7, as did Ge₂Sb₂Te₅, the best-measured film, while one laboratory's films and two Te-rich glasses mostly read high. It followed the changes among bulk Ge–Ga–Se glasses, but among like tellurides it did worse than assuming none. Other temperatures are unchecked, and many such glasses soften or crystallise below 600 K.", "at_300_k_w_per_m_k": 0.143, "along_x_y_and_z_at_300_k_w_per_m_k": [0.142, 0.142, 0.145], "by_temperature_w_per_m_k": {"100 K": 0.133, "150 K": 0.139, "200 K": 0.141, "250 K": 0.142, "300 K": 0.143, "400 K": 0.144, "500 K": 0.144, "600 K": 0.144}}, "run_times": ["r²SCAN+rVV10 relaxation, perturbation theory and Allen–Feldman sums in our DFT code (100 atoms): 934 s on 16 vCPUs (AMD EPYC)."]}